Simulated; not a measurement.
{"formula": "Zr4CON2", "space_group": "P2/m", "property": "orbital make-up of the electronic states", "method": {"name": "r²SCAN, with Löwdin's projections of the states", "program": "our DFT code", "known_error": "In our tests on 61 crystals, our DFT code and VASP agreed within 0.05 eV on a centre and 1 point on a share nine times in ten, but another choice of orbitals often changes a share by 10 to 60% of itself, and typically moves a centre by 0.1 eV, or by 0.3 for an early metal's d and 0.7 for a metal's p."}, "notes": ["Our DFT code projects the states on free atoms' orbitals, made orthogonal by Löwdin's method, and our own script averages over energy, so counts and shares are approximate.", "A shell's centre is the mean energy of the middle 80% of its filled states, over all its element's atoms, and its marks are the means around their 10% and 90% points. Its count includes its share of the bonds, so a formally empty shell has one too.", "What a shell has below the lowest energy that is counted, as in the 2s bands of N, O and F, is left out, so its count can be short.", "Energies are from the Fermi level, and states are counted down to −12 eV. A shell may have gaps between its marks, so its centre is a mean and needn't be a level. Weight in a distant band can pull a mark far out, and the centre too.", "Densities of states are of both spins, and are converged to about 5%, except beside narrow peaks and in dips. Those at the Fermi level are averaged over about 0.1 eV, so beside a steep edge they take in its tail.", "The rest of the states lies in shells that aren't named, such as most elements' outer s, or in no orbital, as between the atoms. Most metals' empty p shells aren't projected on, so their neighbours' counts and shares take in part of that weight."], "values": {"filled_shells": {"Zr 4d": {"electrons_per_atom": 2.6, "centre_eV": -4.12, "lower_mark_eV": -7.8, "upper_mark_eV": -0.6}, "C 2p": {"electrons_per_atom": 3.3, "centre_eV": -3.82, "lower_mark_eV": -5.5, "upper_mark_eV": -2.3}, "O 2p": {"electrons_per_atom": 5.0, "centre_eV": -6.9, "lower_mark_eV": -7.7, "upper_mark_eV": -5.0}, "N 2p": {"electrons_per_atom": 4.1, "centre_eV": -5.4, "lower_mark_eV": -6.6, "upper_mark_eV": -3.6}}, "states_at_the_fermi_level_per_eV_per_atom": 0.28, "mean_states_per_eV_per_atom_in_ranges_from_the_fermi_level": {"−1.5 to 0 eV": 0.24, "−0.3 to 0 eV": 0.26, "0 to 0.3 eV": 0.31, "0 to 1.5 eV": 0.37}, "shares_at_the_fermi_level_percent": {"Zr 4d": 81, "N 2p": 8, "C 2p": 4, "O 2p": 3, "the rest": 3}, "states_at_the_fermi_level_per_eV_per_atom_of_its_element": {"Zr 4d": 0.45, "C 2p": 0.094, "O 2p": 0.069, "N 2p": 0.091}}, "structure": {"cell": {"a": 5.642, "b": 3.266, "c": 5.681, "beta": 109.38}, "sites": [["Zr", "2m", 0.2624, 0, 0.767], ["Zr", "2n", 0.2527, 0.5, 0.2408], ["C", "1a", 0, 0, 0], ["O", "1f", 0, 0.5, 0.5], ["N", "1e", 0.5, 0.5, 0], ["N", "1g", 0.5, 0, 0.5]], "relaxed_in": "r²SCAN", "starting_structure": "a calculated one from the Alexandria database"}, "ground_state": {"method": "r²SCAN", "program": "our DFT code", "energy_above_hull_meV_per_atom": 48, "magnetic_order": "none"}, "notes_on_the_results": {"notes": ["Within 1.5 eV of the Fermi level the density of states, per eV and atom and averaged over about 0.1 eV, is highest (0.45) at +1.30 eV. Within 1.5 eV of the Fermi level it is lowest (0.19) at the lower end of that range."]}, "run_times": {"this_property": ["Our DFT code, r²SCAN single point with density of states (8 atoms, 539 k-points, 3,120-point k-mesh for the density of states): 21 s on 16 vCPUs (AMD EPYC)."]}}